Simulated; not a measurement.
{"formula": "Rb2TiBr5Cl", "space_group": "I4mm", "property": "effective masses", "method": {"name": "r²SCAN+rVV10 without spin–orbit coupling or phonons, as the bare bands' conductivity masses, averaged over each edge's carriers at 300 K", "program": "The DFT code and BoltzTraP2 26.3.1", "known_error": "In our tests against HSE06 with spin–orbit coupling, r²SCAN's mean masses were 8% off for the electrons of 12 semiconductors and 13% off for the holes of nine, which were mostly too light."}, "notes": ["A carrier's mass is the harmonic mean over directions.", "The distance to the next band is the least at one k-point, among the states within 0.1 eV of the edge.", "Coordinates of k are in the reciprocal axes of the conventional cell.", "The remaining notes are on the crystal's structure and ground state.", "The gap of a halide in r²SCAN+rVV10 is typically 25 to 35% too narrow, by our tests."], "values": {"electron_mass_mₑ": 2.6, "electron_masses_by_direction_mₑ": {"in the ab plane": 2.0, "along c": 7.7}, "electron_density_of_states_mass_mₑ": 4.4, "effective_density_of_conduction_states_at_300_K_per_cm3": 2.3e+20, "conduction_bottom_at": "zone-boundary point k = (0, 0, 1)", "distance_to_the_next_conduction_band_eV": 0.01, "hole_mass_mₑ": 1.4, "hole_masses_by_direction_mₑ": {"in the ab plane": 1.0, "along c": 4.1}, "hole_density_of_states_mass_mₑ": 3.1, "effective_density_of_valence_states_at_300_K_per_cm3": 1.3e+20, "valence_top_at": "Γ", "distance_to_the_next_valence_band_eV": 0.0}, "structure": {"cell": {"a": 7.327, "c": 10.229}, "sites": [["Rb", "4b", 0, 0.5, 0], ["Ti", "2a", 0, 0, 0.2468], ["Br", "2a", 0, 0, 0.4924], ["Br", "8c", 0.2428, 0.2428, 0.25], ["Cl", "2a", 0, 0, 0.0191]], "relaxed_in": "r²SCAN+rVV10", "starting_structure": "a calculated one from the Alexandria database"}, "ground_state": {"method": "r²SCAN+rVV10", "program": "dft", "energy_above_hull_meV_per_atom": 2, "magnetic_order": "none"}, "run_times": {"this_property": ["r²SCAN+rVV10 single point with band energies (9 atoms, 75 k-points, bands at 27 k-points): 22 s on 4 vCPUs (Intel Xeon).", "r²SCAN+rVV10 single point with band energies, 4 runs (9 atoms, 75 k-points): from 11 s (bands at 147 k-points) to 18 s (bands at 320 k-points) on 16 vCPUs (AMD EPYC), summing to 60 s.", "BoltzTraP2, band interpolation and Boltzmann transport (9 atoms, 9 bands, 395 irreducible k-points): 7 s on 4 vCPUs (AMD EPYC).", "Together these used 18 vCPU-minutes."]}}